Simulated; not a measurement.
{"formula": "YZrPd2", "space_group": "P4/mmm", "property": "optical response and colour of a metal", "method": {"name": "r²SCAN", "program": "our DFT code", "known_error": "In our tests on 21 metals, its reflectance near 633 nm missed the measured one by 4 percentage points in the median, but by 19 to 28 in copper, TiN and AuAl₂, and in an earlier test by 38 in VN."}, "notes": ["The spectrum is that of independent particles, without local fields or spin–orbit coupling. The free electrons' damping isn't calculated, but taken as 0.1 eV. The transitions between bands are smeared by 0.1 eV, and their lifetimes, which would smooth peaks and dips, are left out.", "A reflectance is a flat surface's at normal incidence, and the colour is that of its mirror reflection in daylight. They and ε are means over polarisations. The film is free-standing and has that mean ε, and the sunlight is AM1.5G. The sphere is far smaller than the wavelength, and a value for a range is a mean over photon energy. The dip is the lowest clear local minimum from 390 to 750 nm, and its place is only rough.", "The lowest plasmon is taken as the first energy at which ε₁ rises through zero with an ε₂ under 2, or under 5 if that zero is sharp. The strongest peak of energy loss can lie far higher. Over 8 eV ε₁ often grazes zero, so the plasmon can be many eV wide, and another zero could have counted. Its energy hasn't been tested against measurement."], "values": {"unscreened_plasma_energy_of_free_electrons_eV": 5.1, "least_unscreened_plasma_energy_over_polarisations_eV": 4.25, "polarisation_of_plasmon_and_onset": "across c", "lowest_plasmon_eV": 11.26, "interband_onset_eV": null, "reflectance_percent": {"450 nm": 30, "550 nm": 51, "633 nm": 56, "650 nm": 56}, "permittivity_at_633_nm": {"ε1": -5.2, "ε2": 13}, "dip_in_reflectance": {"wavelength_nm": 410, "reflectance_percent": 24}, "interband_ε2": {"0.5 eV": 51, "0.75 eV": 24, "1 eV": 17, "1.25 eV": 16, "1.5 eV": 15, "2 eV": 12, "3 eV": 5.0, "5 eV": 11}, "plasmonic_quality_−ε1/ε2_at_633_nm": 0.41, "colour_CIELAB": {"L*": 76, "a*": -2, "b*": 23, "C*": 23}, "sunlight_absorbed_by_an_opaque_piece_percent": 42, "daylight_through_a_10_nm_film_percent": 42, "width_of_hyperbolic_range_eV": 0.0, "absorption_of_a_small_sphere_in_water_um2_per_um3": {"400 to 700 nm": 27, "700 to 1350 nm": 7.4}, "mean_interband_ε2_from_800_to_2500_nm": 22}, "structure": {"cell": {"a": 3.394, "c": 7.022}, "sites": [["Y", "1a", 0, 0, 0], ["Zr", "1b", 0, 0, 0.5], ["Pd", "2h", 0.5, 0.5, 0.2858]], "relaxed_in": "r²SCAN", "starting_structure": "a calculated one from the Alexandria database"}, "ground_state": {"method": "r²SCAN", "program": "our DFT code", "energy_above_hull_meV_per_atom": 70, "magnetic_order": "none"}, "repeats": [{"of": "a metal's optical spectrum", "report": ["Where the record gives no value, any figure that this repeat has for it isn't a value either.", "Optical spectrum by independent particles, in VASP with r²SCAN, on the structure that r²SCAN relaxed in our DFT code, without local fields or spin–orbit coupling. It takes from our DFT code what the highest bands add to ε₁. The free electrons' damping isn't calculated, but taken as 0.1 eV. VASP smears the transitions by 0.2 eV, against 0.1 in our DFT code, so more of the lowest ones' absorption can show at 0.5 eV.", "The free electrons' plasma energy is 5.11 eV (5.5 across c and 4.2 along c). The plasmon is given for light polarised across c, where the crystal conducts best. That polarisation's ε₁ first rises through zero at 2.73 eV, but with an ε₂ of 5.4 that is too damped to count as a plasmon. The lowest zero that is sharp, or has little loss, is the plasmon at 11.27 eV.", "The transitions between bands give a mean ε₂ of 55 at 0.5 eV, 18 at 1 eV, 11 at 2 eV, 5.2 at 3 eV and 11 at 5 eV. Up to 8 eV, it has a peak of 13 at 4.5 eV. For light polarised across c, their ε₂ is already over 1 at 0.3 eV, the lowest energy that is looked at, so no onset is given. A clear window, in which it stays under 1 just above the plasmon, is looked for only where the plasmon lies under 5 eV.", "At 633 nm (1.96 eV) the mean ε is −5.2 + 12i, so that −ε₁/ε₂ is 0.42, and a flat surface reflects 56%, as a mean over polarisations.", "It reflects 30% at 450 nm, 50% at 550 nm and 56% at 650 nm, with a dip to 25% at 411 nm. In daylight that is a lightness L* of 76, with a* = −2 (red is positive and green negative) and b* = 22 (yellow is positive and blue negative), for a chroma of 22.", "An opaque piece absorbs 42% of sunlight (AM1.5G), and a free film 10 nm thick, with its ε averaged over directions, would pass 42% of daylight.", "A sphere of it in water, far smaller than the wavelength, has a cross-section for absorption, in μm² for each μm³, of 27 from 400 to 700 nm and 7.2 from 700 to 1350 nm, as means over photon energy. Between 0.5 and 5 eV its most prominent peak is at 2.60 eV, where it is 37 and ε is −1.2 + 6.2i for the polarisation that absorbs most. By 5 eV it has risen further, to 45. The sphere's plasmon needs ε₁ near −3.5 and a small ε₂.", "From 800 to 2500 nm the transitions between bands give a mean ε₂ of 24. Within that range their ε₂ is 55 at 0.5 eV, 29 at 0.75 eV, 18 at 1 eV, 16 at 1.25 eV and 15 at 1.5 eV.", "From 4.70 eV to 5.05 eV, ε₁ is negative for one polarisation and positive for another, and that is the widest of several such stretches. But to count as hyperbolic it has to be larger in size than ε₂ in both, and no such range is 0.05 eV wide. Within that stretch it comes nearest at 4.93 eV, where ε is −0.55 + 11i across c and 0.60 + 12i along c.", "These values are from the mean of the spectra on several k-meshes, whose plasma energies are 5.1, 5.1 and 5.1 eV."]}], "notes_on_the_results": {"notes": ["The free electrons' plasma energy is 5.10 eV (5.5 across c and 4.3 along c). The plasmon is given for light polarised across c, where the crystal conducts best. That polarisation's ε₁ first rises through zero at 2.73 eV, but with an ε₂ of 5.3 that is too damped to count as a plasmon. The lowest zero that is sharp, or has little loss, is the plasmon at 11.26 eV.", "Up to 8 eV, the mean ε₂ of the transitions between bands has a local peak of 14 at 4.4 eV. For light polarised across c, the ε₂ of the transitions between bands is already over 1 at 0.3 eV, the lowest energy that is looked at, so no onset is given. A clear window, in which it stays under 1 just above the plasmon, is looked for only where the plasmon lies under 5 eV.", "Between 0.5 and 5 eV, a small sphere of it in water absorbs with its most prominent peak at 2.60 eV, where its cross-section for each volume is 38 μm² per μm³ and ε is −1.3 + 6.1i for the polarisation that absorbs most. By 5 eV that cross-section has risen further, to 46. The sphere's plasmon needs ε₁ near −3.5 and a small ε₂.", "From 4.64 eV to 5.08 eV, ε₁ is negative for one polarisation and positive for another, and that is the widest of several such stretches. But to count as hyperbolic it has to be larger in size than ε₂ in both, and no such range is 0.05 eV wide. Within that stretch it comes nearest at 4.84 eV, where ε is −0.67 + 11i across c and 0.84 + 13i along c."]}, "run_times": {"this_property": ["Our DFT code, r²SCAN single point with independent-particle optics (4 atoms, 726 k-points, 363-point k-mesh for the optics, 76 bands, k·p interpolation between the k-points): 40 s on 4 vCPUs (Intel Xeon)."]}}